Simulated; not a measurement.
{"material": "P2₁3 CoSi(100) on Fm-3m TiN(100)", "family": "joints between two conductors", "design": {"substrate": "TiN", "film": "CoSi", "fit": 1}, "method": "One abrupt interface between two stoichiometric slabs in vacuum, at 0 K, with the film strained to the substrate. Indices are on the axes of each space group's standard setting. Each crystal was relaxed beforehand in r²SCAN+rVV10 in VASP. The learned potential PET-MAD ranked its faces and endings, and with D3 chose the arrangement, and but for magnetic metals and some other magnets set the film's thinning and inner displacements and each slab's far face, which DFT holds as they are. r²SCAN+rVV10 in our DFT code (PAW, 480 eV, dipole correction) relaxed up to 6 Å on each side of the interface, and the same atoms of each slab alone, for up to three pairs of endings. The values are those of the pair with the highest work of separation less the cost of its two cuts, which is the potential's less what the bare slabs gain in DFT.", "check_against_measurements": {"summary": "The works were compared with published values for 30 pairs. The 6 pairs of solid elements, whose values rest on estimated surface energies, were 0.27 J/m² off (root mean square), but the 24 of a metal on a carbide, nitride or boride, mostly measured as liquid drops and then raised by 28% (the median by which the solid metals' calculated surface energies exceed their liquids' measured surface tensions), were 1.3 J/m² too high on average, and their differences hardly beat predicting none (1.15 against 1.26 J/m²). The work functions of 41 faces, nearly all of elements, were 0.31 eV off, and 0.11 eV too low on average. Works between other compounds, and the distance, are unchecked. About a fifth of the library was added after this comparison: most of its magnets, ordered alloys and semimetals, every crystal of over 24 atoms, and those with Pr, Nd or a noble gas.", "properties": {"work of separation": {"bar": "missed, with an error in a change of 1.18 J/m², against a bar of 0.45 and 1.44 for predicting no change", "least_change_taken_as_resolved": "1.45 J/m²"}, "contact potential": {"bar": "missed, with an error in a change of 0.41 eV, against a bar of 0.30 and 0.82 for predicting no change", "least_change_taken_as_resolved": "0.45 eV"}}}, "warnings": ["Nothing tests how far the two crystals would react in time, or whether this interface could be grown. Other faces, endings or oxygen contents can give very different values."], "substrate": {"formula": "TiN", "space_group": "Fm-3m", "lattice_lengths_A": [4.233, 4.233, 4.233], "face": "(100)", "cells_in_the_ending": 1, "outer_planes_before_relaxing": "TiN, TiN at 2.1 Å", "on_the_relaxed_bare_face": "each element's outermost atom lies at a depth of 0.0 Å for N and 0.2 Å for Ti", "bare_work_function_eV": 2.81}, "film": {"formula": "CoSi", "space_group": "P2_13", "lattice_lengths_A": [4.376, 4.376, 4.376], "face": "(100)", "cells_in_the_ending": 1, "outer_planes_before_relaxing": "CoSi, CoSi at 0.9 Å, CoSi at 2.2 Å", "on_the_relaxed_bare_face": "each element's outermost atom lies at a depth of 0.0 Å for Si and 0.0 Å for Co", "note": "The lattice lengths are the unstrained crystal's, and the bare levels the strained film's.", "bare_work_function_eV": 4.62}, "fit": "1 cell of CoSi(100) on 2 of TiN(100), with [001] along [001], in 17.9 Å² and 48 atoms; the film is strained by −3.3% and −3.3% in the plane and +3.0% along its normal", "values": {"work_of_separation_J_per_m2": 2.64, "shortest_distance_across_A": 1.98, "contact_potential_eV": 1.81}, "standard_errors": {}, "definitions": {"work_of_separation_J_per_m2": "The energy to part the interface into two relaxed slabs, with the film still strained.", "shortest_distance_across_A": "The shortest distance between an atom of the substrate and one of the film.", "contact_potential_eV": "The film's work function less the substrate's, on the bare faces that join."}, "search": ["the learned potential PET-MAD, with D3's dispersion, relaxed 32 placings, and has a work of separation of 2.75 J/m² for this one", "TiN ends, before relaxing and in one cell of its face, in TiN, TiN at 2.1 Å", "CoSi ends, before relaxing and in one cell of its face, in CoSi, CoSi at 0.9 Å, CoSi at 2.2 Å", "CoSi is chiral, and the search may have laid it in either hand"], "other_endings": [], "bonding": "shortest distance across 1.98 Å (Co–N, the film's atom first); contacts within 1.17 times their covalent radii and 0.7 Å of both atoms' shortest: Co–N 5.6 per nm² at 1.98 Å, Si–N 5.6 per nm² at 2.03 Å, Co–Ti 11.2 per nm² at 2.50–2.95 Å, Si–Ti 11.2 per nm² at 2.56–2.91 Å", "structure": {"cell_A": [[2.993, 2.993, 0.0], [-2.993, 2.993, 0.0], [0.0, 0.0, 38.4]], "symbols": "Ti N Ti N Ti N Ti N Ti N Ti N Ti N Ti N Ti N Ti N Ti N Ti N Co Si Si Co Co Si Si Co Co Si Si Co Co Si Si Co Co Si Si Co Co Si Si Co", "substrate_atoms": 24, "positions_from_the_learned_potential_A": [[-1.5, 4.49, 7.09], [-2.99, 2.99, 6.91], [2.99, 2.99, 9.09], [-1.5, 4.49, 9.07], [1.49, 1.5, 11.17], [-0.0, 5.98, 11.2], [2.99, 2.99, 13.31], [-1.5, 4.49, 13.29], [1.49, 1.49, 15.41], [0.0, 5.98, 15.43], [2.96, 2.97, 17.53], [-1.5, 4.48, 17.53], [1.5, 4.49, 7.09], [0.0, 2.99, 6.91], [-0.0, 2.99, 9.09], [1.5, 4.49, 9.07], [1.49, 4.49, 11.17], [-0.0, 2.99, 11.2], [-0.0, 2.99, 13.31], [1.5, 4.49, 13.29], [-1.49, 1.5, 15.39], [0.0, 2.99, 15.4], [0.03, 3.02, 17.43], [-1.49, 1.5, 17.5], [1.11, 2.83, 31.42], [0.19, 4.9, 31.49], [-0.42, 1.37, 30.78], [-1.31, 3.44, 30.54], [-0.39, 5.57, 29.25], [0.53, 3.44, 29.27], [-1.89, 4.03, 28.42], [-1.03, 1.95, 28.34], [1.09, 2.83, 27.06], [0.16, 4.96, 27.02], [-0.41, 1.39, 26.19], [-1.28, 3.46, 26.13], [-0.39, 5.57, 24.82], [0.53, 3.45, 24.77], [-1.88, 4.02, 23.95], [-1.02, 1.95, 23.9], [1.09, 2.83, 22.6], [0.17, 4.96, 22.55], [-0.41, 1.4, 21.7], [-1.27, 3.46, 21.67], [-0.38, 5.6, 20.41], [0.51, 3.42, 20.29], [-1.82, 4.15, 19.45], [-1.07, 1.94, 19.4]], "relaxed_positions_A": [[-1.5, 4.49, 7.09], [-2.99, 2.99, 6.91], [2.99, 2.99, 9.09], [-1.5, 4.49, 9.07], [1.49, 1.5, 11.17], [-0.0, 5.98, 11.2], [3.0, 3.0, 13.32], [-1.49, 4.49, 13.29], [1.5, 1.5, 15.41], [0.01, 6.0, 15.45], [2.98, 2.97, 17.55], [-1.49, 4.5, 17.57], [1.5, 4.49, 7.09], [0.0, 2.99, 6.91], [-0.0, 2.99, 9.09], [1.5, 4.49, 9.07], [1.49, 4.49, 11.17], [-0.0, 2.99, 11.2], [0.0, 3.0, 13.31], [1.5, 4.49, 13.28], [-1.48, 1.51, 15.38], [0.01, 3.0, 15.44], [0.04, 3.03, 17.49], [-1.48, 1.51, 17.5], [1.08, 2.8, 31.52], [0.16, 4.87, 31.59], [-0.45, 1.34, 30.88], [-1.33, 3.41, 30.64], [-0.42, 5.54, 29.35], [0.51, 3.42, 29.37], [-1.92, 4.0, 28.52], [-1.06, 1.93, 28.44], [1.06, 2.81, 27.16], [0.13, 4.93, 27.12], [-0.44, 1.36, 26.29], [-1.31, 3.43, 26.23], [-0.42, 5.55, 24.92], [0.5, 3.42, 24.87], [-1.92, 4.0, 24.04], [-1.05, 1.93, 23.98], [1.06, 2.81, 22.67], [0.14, 4.93, 22.62], [-0.45, 1.37, 21.78], [-1.31, 3.43, 21.73], [-0.41, 5.57, 20.45], [0.48, 3.4, 20.34], [-1.85, 4.12, 19.53], [-1.1, 1.91, 19.4]], "largest_force_eV_per_A": 0.057}, "run_times": ["structure search with the learned potential PET-MAD and D3 (48 atoms): 75 s on 16 vCPUs (Intel Xeon).", "r²SCAN+rVV10 relaxation of a slab in our DFT code, 3 runs (24 to 48 atoms): 24 to 74 s each on 16 vCPUs (AMD EPYC, Intel Xeon).", "r²SCAN+rVV10 single point of a slab in our DFT code, 3 runs (24 to 48 atoms): 14 to 58 s each on 16 vCPUs (AMD EPYC)."]}